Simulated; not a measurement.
{"formula": "TbCu4Ag", "space_group": "F-43m", "property": "plasma frequency and Fermi velocity", "method": {"name": "r²SCAN", "program": "Our DFT code and BoltzTraP2 26.3.1", "known_error": "In our tests on 28 metals, its plasma frequencies missed the measured ones by 13% in the median and were mostly too high, most of all in the magnets Fe and FeSn, at 1.7 and 2.6 times the measured."}, "notes": ["BoltzTraP2 interpolated the bands from 1240 irreducible k-points. The sums over the Fermi surface are at 300 K, without spin–orbit coupling. The plasma frequency is Drude's, unscreened. All electrons are taken to have one mean free path λ, which isn't calculated. Correlations that make electrons heavier are left out.", "The remaining notes are on the crystal's structure and ground state.", "Tb is calculated as trivalent, with its 4f electrons held in the core, so their moment and levels are left out. Its PAW file is pslibrary's, regenerated with an added f projector that was set by agreement with VASP."], "structure": {"cell": {"a": 7.083}, "sites": [["Tb", "4a", 0, 0, 0], ["Cu", "16e", 0.6238, 0.6238, 0.6238], ["Ag", "4c", 0.25, 0.25, 0.25]], "relaxed_in": "r²SCAN", "starting_structure": "a calculated one from the Materials Project"}, "values": {"plasma_frequency_eV": 3.37, "rms_fermi_velocity_1e5_m_per_s": 3.48, "resistivity_times_mean_free_path_1e-16_ohm_m2": 18.2}, "ground_state": {"method": "r²SCAN", "program": "our DFT code", "energy_above_hull_meV_per_atom": 0, "magnetic_order_without_4f_moments": "none"}, "notes_on_the_results": {"notes": ["On their own k-mesh, these sums have 0.53 states per eV and atom at the Fermi level."]}, "run_times": {"this_property": ["Our DFT code, r²SCAN single point with band energies, 7 runs (6 atoms, 8×8×8 k-mesh): from 10 s (bands at 35 k-points) to 33 s (bands at 320 k-points) on 4 vCPUs (AMD EPYC), summing to 2.6 min.", "Our DFT code, r²SCAN single point with band energies, 2 runs (6 atoms, 8×8×8 k-mesh): 12 s (bands at 511 k-points) and 21 s (bands at 1,240 k-points) on 16 vCPUs (AMD EPYC).", "BoltzTraP2, band interpolation and Boltzmann transport, 5 runs (6 atoms, 3 bands): from 9 s (35 irreducible k-points) to 26 s (1,240 irreducible k-points) on 4 vCPUs (Intel Xeon), summing to 65 s.", "Together these used 24 vCPU-minutes."]}}